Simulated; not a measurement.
{"formula": "GaCrSbO6", "space_group": "P4_2nm", "property": "band gap and magnetic moments under pressure", "method": {"name": "r²SCAN+U (U = 1 eV on Cr), from cells of slightly less and more volume with the shape and atoms relaxed, at 0 K", "program": "dft", "known_error": "In our tests of r²SCAN on nine mostly stiff crystals without moments, the gap's dE/d ln V was on average 1.0 eV from the measured one and its dE/dP 7 meV per GPa, though a soft crystal's error per GPa can be many times that, and those tests say nothing of a magnet's slopes."}, "notes": ["The slopes leave out spin–orbit coupling, which can change them.", "The remaining notes are on the crystal's structure and ground state.", "r²SCAN+U can choose the wrong magnetic order, or give one to a crystal that really has none."], "caution": "The crystal's structure or ground state is in some doubt; see the notes after the results.", "structure": {"cell": {"a": 4.528, "c": 9.055}, "sites": [["Ga", "2a", 0, 0, 0], ["Cr", "2a", 0, 0, 0.3319], ["Sb", "2a", 0, 0, 0.6651], ["O", "4c", 0.1921, 0.1921, 0.1686], ["O", "4c", 0.1942, 0.1942, 0.4945], ["O", "4c", 0.2029, 0.2029, 0.8325]], "relaxed_in": "r²SCAN+U (U = 1 eV on Cr)", "starting_structure": "a calculated one from the Alexandria database"}, "values": {"gap_slope_with_pressure_meV_per_GPa": 16.0, "gap_slope_with_log_volume_eV": -3.66, "least_direct_gap_slope_with_log_volume_eV": -1.84, "log_moment_slope_with_log_volume": 0.51, "hydrostatic_bulk_modulus_GPa": 229}, "ground_state": {"method": "r²SCAN+U", "program": "dft", "energy_above_hull_meV_per_atom": 27, "band_gap_eV": 0.84, "band_gap_with_spin_orbit_eV": 0.84, "magnetic_order": "antiferromagnetic", "kind_of_order_is_decided_in_this_method": false}, "notes_on_the_results": {"notes": ["With 2% less and more volume (steps of 0.02 in ln V), and the shape and atoms relaxed, in the same magnetic order, the pressure changes by +4.81 and −4.35 GPa, which is a bulk modulus of 229 GPa. Each 1% of volume changes a by 0.39% and c by 0.22%.", "The r²SCAN+U gap changes by +74 meV when squeezed and by −72 meV when stretched, so dE/d ln V is −3.66 eV and dE/dP is 16.0 meV per GPa.", "The least direct gap changes by +35 meV when squeezed and by −38 meV when stretched, so its dE/d ln V is −1.84 eV and its dE/dP is 8.1 meV per GPa.", "The integral of the spin density's size, which is 0.27 μB per atom, changes by −0.99% when squeezed and by +1.04% when stretched, so d ln m/d ln V is 0.51.", "The remaining notes are on the crystal's structure and ground state.", "The magnetic order is undecided, since the lowest states are too close to rank with confidence.", "The gap depends on the order: in r²SCAN+U and on the same k-points, another state, with a net moment of 2.0 μB per formula unit, has a gap that is 0.29 eV narrower.", "In our tests on oxides of tetravalent or pentavalent Cr, so narrow a gap in r²SCAN with a U was typically a quarter of HSE06's. So it may be several times too narrow, though the only one that we could set against measurement was too wide."]}, "run_times": {"this_property": ["r²SCAN+U relaxation in a fixed cell, 5 runs (36 atoms, 100 k-points, spin-polarised): from 34 s (1 step) to 57 s (4 steps) on 16 vCPUs (AMD EPYC), summing to 3.9 min.", "r²SCAN+U single point with band energies, 3 runs (36 atoms, 100 k-points, bands at 33 k-points, spin-polarised): 40 to 46 s each on 16 vCPUs (AMD EPYC), summing to 2.2 min.", "Together these used 97 vCPU-minutes."]}}